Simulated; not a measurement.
{"material": "amorphous SnO₂", "defect": "F in place of O", "method": "These results are calculated by density functional theory, in the hybrid HSE06 unless a key names another functional. The film is modelled by 6 periodic cells, with no surface, which were chosen from 8 for a low energy and a wide gap. First the learned potential PET-MAD-S 1.6 quenched them from the melt at about 60 K/ps, with springs to keep hot anions from pairing. r²SCAN then aged each by keeping whichever of over 100 local disturbances lowered it, and r²SCAN+rVV10 relaxed it to zero stress. Plain r²SCAN then relaxed its atoms once more. Each site is a random O atom of a cell. The film only relaxes about the defect, and isn't melted or annealed with it, so an impurity that was there during growth may be bonded otherwise. Our plane-wave PAW DFT code relaxed each charge at fixed volume and spin, first in r²SCAN (500 eV) from distorted starts and from the neighbouring charges' structures, and then in HSE06 (450 eV) from the best of those, at the k-point (¼, ¼, ¼), with Γ too for the band edges. Spin–orbit coupling and zero-point motion are left out. Charged cells have Kumagai and Oba's correction, and vertical levels that of Gake et al., both in our own code, with the film's dielectric constants from perturbation theory in r²SCAN, at Γ in one to three of its cells.", "known_error": "In our tests, mostly on vacancies, H and main-group guests in oxides and nitrides, a site's thermodynamic level in HSE06 moved by 0.05 eV in VASP at the same structures (root mean square), by 0.2 in a cell four times as large, and by 0.2 with 60% more starts, which moved a mean of six sites by 0.1. Most hardly moved, and a few by 1 eV or more. Those starts moved HSE06's vertical levels by 0.4 eV, and formation energies in both HSE06 and r²SCAN by 0.2, apart from two sites in Si₃N₄. Where we compared them, HSE06's gaps of such cells lay from about 1.5 eV under measured ones (SiO₂ and AlN) to about 1 over (Nb₂O₅), so whether a level near an edge is in a real film's gap isn't settled.", "check_against_measurements": "In HSE06, eleven vertical levels in amorphous oxides were 0.9 eV from measured absorption, photoemission and detrapping energies (root mean square), which misses our bar of 0.6, though an absorption also has the attraction that these leave out. The error in a change was 1.2 eV, against 2.1 for predicting none. HSE06's thermodynamic levels in two silicate glasses failed against redox potentials in melts: under 80% of pairs were in order, and changes were worse than predicting none. A melt compensates each charge and these cells don't, and the errors follow the defect's charge, by about 1 eV for each unit.", "definitions": "A level is the Fermi level at which two relaxed charges are equal in energy, whatever barrier lies between them. A vertical level keeps the atoms of its first charge, and has no attraction between electron and hole. Each method's edges are its own highest filled and lowest empty levels of the same cell with nothing added. They can be tail states, and they and the film's own traps can lie on the miscoordinated atoms that a fast quench leaves. U is the level at which a charge gains an electron less that at which it loses one. It is given only at sites where every carrier is on or beside the defect, so its mean needn't be the difference of the mean levels. A carrier counts as spread if under about half of it lies in a sphere of 15 atoms' volume. So small a cell can't hold a shallow, hydrogen-like state. A state with no unpaired electron is spin-restricted. Each method has its own state of each charge, which is the lowest that it found, except that one with a spread carrier has to be 0.7 eV lower to count, and one with a carrier trapped elsewhere 0.5 eV. Charges that weren't tried can be lower, as the film itself can trap further carriers. A bond is any contact within 0.45 Å of the covalent radii's sum that no third atom bridges at over 80°. Formation energies have the Fermi level at the method's own valence edge, and exchange atoms with F₂ molecules and O₂ molecules. They leave out what the glass itself gained, where undoing the defect shows a gain. An atom's spin or share is that in its Voronoi cell.", "charges_tried": ["+1", "0", "−1"], "site": "4 of 6", "place_angstrom": [3.04, 10.52, -0.05], "bonds_of_the_O_that_was_there_in_r2scan": "Sn at 2.06, Sn at 2.09, Sn at 2.17 Å", "the_host_cells_atoms_by_number_of_bonds_in_r2scan": {"O": {"2": 5, "3": 63, "4": 2}, "Sn": {"5": 5, "6": 28, "7": 2}}, "structure_before_relaxing_made_from_the_r2scan_host": {"lattice_angstrom": [[11.402, 0.117, -0.238], [0.113, 10.797, -0.205], [-0.235, -0.208, 10.659]], "positions_angstrom": {"O1": [2.22, 2.74, 1.47], "O2": [10.14, 9.42, 7.21], "O3": [3.36, 10.48, 5.67], "O4": [4.82, 5.14, 2.69], "O5": [4.59, 1.64, 4.82], "O6": [10.45, 1.57, 7.45], "O7": [7.07, 0.49, 0.12], "O8": [5.17, 8.5, 3.96], "O9": [1.44, 6.41, 10.57], "O10": [8.91, 8.32, 10.08], "O11": [3.49, 7.62, 2.02], "O12": [1.9, 9.0, 4.28], "O13": [7.4, 3.14, 1.18], "O14": [3.77, 1.87, 7.65], "O15": [5.37, 4.97, 5.31], "O16": [0.15, 0.41, 1.94], "O17": [6.83, 8.38, 1.45], "O18": [1.16, 1.47, 4.65], "O19": [9.75, 6.86, 6.24], "O20": [1.24, 2.93, 6.63], "O21": [5.2, -0.11, 2.29], "O22": [4.04, 1.62, 10.19], "O23": [9.22, 9.83, 1.95], "O24": [0.78, 7.86, 6.42], "O25": [7.32, 1.51, 8.49], "O26": [4.08, 4.76, 0.13], "O27": [5.25, 10.15, 8.38], "O28": [9.71, 6.1, 0.91], "O29": [0.21, 1.46, 10.11], "O30": [10.88, 10.2, 4.36], "O31": [9.63, 2.24, 1.26], "O32": [7.23, 6.4, 6.62], "O33": [8.12, 0.89, 6.21], "O34": [3.98, 7.84, 10.3], "O35": [1.44, 0.55, 8.09], "O36": [11.1, 7.4, 3.46], "O37": [4.69, 7.66, 6.62], "O38": [7.44, 8.8, 7.42], "O39": [0.36, 9.16, 9.96], "O40": [5.99, 3.77, 9.64], "O41": [0.21, 4.2, 0.44], "O42": [2.89, 9.01, 8.07], "O43": [4.55, 4.91, 7.85], "O44": [6.12, 10.11, 5.53], "O45": [9.46, 0.08, 9.95], "O46": [8.53, 8.98, 4.76], "O47": [6.99, 6.7, 4.02], "O48": [4.88, 2.65, 2.16], "O49": [3.11, 3.71, 5.02], "O50": [2.17, 5.82, 7.39], "O51": [9.02, 3.25, 9.31], "O52": [7.16, 3.84, 6.95], "O53": [2.89, 0.24, 3.04], "O54": [7.54, 0.88, 3.23], "O55": [1.36, 5.55, 2.45], "O56": [0.16, 5.04, 5.16], "O57": [2.07, 3.61, 9.36], "O58": [10.77, 6.77, 8.64], "O59": [11.27, 3.57, 2.83], "O60": [9.79, 1.86, 4.08], "O61": [2.92, 6.83, 4.86], "O62": [10.98, 4.37, 7.98], "O63": [6.67, 5.95, 1.2], "O64": [8.96, 4.8, 3.41], "O65": [6.96, 3.39, 4.07], "O66": [8.33, 5.88, 9.1], "O67": [6.23, 6.97, 9.26], "O68": [9.41, 3.76, 5.83], "O69": [1.0, 8.77, 1.81], "Sn70": [8.86, 0.12, 4.51], "Sn71": [2.14, 4.84, 0.61], "Sn72": [2.79, 1.8, 5.85], "Sn73": [1.85, 7.33, 3.16], "Sn74": [6.54, 5.22, 8.24], "Sn75": [3.58, 5.39, 6.1], "Sn76": [9.15, 7.83, 8.05], "Sn77": [2.14, 8.26, 10.86], "Sn78": [5.74, 4.19, 1.05], "Sn79": [10.49, 8.4, 5.16], "Sn80": [8.48, 2.84, 2.86], "Sn81": [4.77, 8.16, 8.59], "Sn82": [5.46, 7.08, 2.52], "Sn83": [7.95, 7.13, 0.25], "Sn84": [10.74, 5.54, 2.77], "Sn85": [0.23, 2.34, 1.35], "Sn86": [2.69, 8.52, 6.11], "Sn87": [0.23, 5.89, 7.07], "Sn88": [6.62, 8.07, 5.49], "Sn89": [11.21, 3.16, 4.88], "Sn90": [10.58, 9.77, 0.51], "Sn91": [3.67, 1.19, 1.41], "Sn92": [4.03, 3.37, 9.06], "Sn93": [10.11, 5.09, 9.69], "Sn94": [1.11, 10.56, 3.38], "Sn95": [3.26, 0.17, 8.91], "Sn96": [7.62, 4.99, 5.15], "Sn97": [8.7, 2.59, 7.31], "Sn98": [7.24, 10.33, 1.57], "Sn99": [11.01, -0.07, 8.61], "Sn100": [0.64, 2.56, 8.49], "Sn101": [4.91, 3.5, 4.0], "Sn102": [6.89, 10.73, 7.26], "Sn103": [8.13, 1.72, 10.36], "Sn104": [4.68, 10.48, 4.02], "F105": [3.04, 10.52, -0.05]}}, "gap_in_hse06_ev": 2.2, "gap_in_r2scan_ev": 1.12, "levels": [{"charges": "+1/0", "above_valence_edge_in_hse06_ev": null, "below_conduction_edge_in_hse06_ev": null, "notes_on_hse06": ["Here there is no value, as a carrier is spread over the cell at charge 0."]}, {"charges": "0/−1", "above_valence_edge_in_hse06_ev": null, "below_conduction_edge_in_hse06_ev": null, "notes_on_hse06": ["Here there is no value, as a carrier is spread over the cell at charge 0 and −1."]}], "states_in_hse06": [{"charge": "+1", "unpaired_electrons": 0, "lowest_of_the_charges_tried_at_fermi_levels": "throughout the gap", "formation_energy_in_hse06_ev": -3.37, "formation_energy_in_r2scan_ev": -2.47, "correction_included_in_hse06_ev": 0.12, "bonds_of_the_added_F": "Sn at 2.10, Sn at 2.28 Å", "unpaired_electrons_tried_in_either_method": [0], "starts": {"HSE06": 1, "r²SCAN": 6}, "largest_force_ev_per_angstrom": 0.014, "relaxed_positions_of_atoms_that_moved_over_0.15_angstrom": {"O9": [1.51, 6.24, 10.39], "O34": [3.89, 8.26, 10.31], "O69": [0.98, 8.62, 1.73], "Sn77": [2.03, 8.05, 10.84], "Sn95": [3.29, 0.21, 8.77], "F105": [2.86, 10.68, -0.02]}}, {"charge": "0", "unpaired_electrons": 1, "carriers": "some spread over the cell", "bonds_of_the_added_F": "Sn at 2.10, Sn at 2.29 Å", "atoms_with_most_spin": [{"atom": "Sn82", "spin": 0.02, "from_the_added_atom_angstrom": 5.1, "bonds": "O at 2.03, O at 2.04, O at 2.12, O at 2.12, O at 2.16, O at 2.17 Å"}], "unpaired_electrons_tried_in_either_method": [1], "starts": {"HSE06": 3, "r²SCAN": 10}, "largest_force_ev_per_angstrom": 0.008, "relaxed_positions_of_atoms_that_moved_over_0.15_angstrom": {"O9": [1.52, 6.25, 10.4], "O34": [3.91, 8.25, 10.32], "O69": [0.97, 8.63, 1.74], "Sn77": [2.04, 8.06, 10.84], "Sn95": [3.3, 0.21, 8.76], "F105": [2.87, 10.68, -0.02]}}, {"charge": "−1", "unpaired_electrons": 0, "carriers": "some spread over the cell", "bonds_of_the_added_F": "Sn at 2.10, Sn at 2.30 Å", "other_minima": [{"uncorrected_energy_over_this_in_hse06_ev": 0.81, "unpaired_electrons": 2}], "unpaired_electrons_tried_in_either_method": [0, 2], "starts": {"HSE06": 2, "r²SCAN": 18}, "largest_force_ev_per_angstrom": 0.011, "relaxed_positions_of_atoms_that_moved_over_0.15_angstrom": {"O9": [1.52, 6.25, 10.4], "O34": [3.92, 8.25, 10.33], "Sn77": [2.05, 8.07, 10.84], "Sn95": [3.3, 0.21, 8.75], "F105": [2.86, 10.68, -0.02]}}]}